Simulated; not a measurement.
{"formula": "CaSc5Bi6", "space_group": "C2/m", "property": "electric field gradients and quadrupole couplings", "method": {"name": "r²SCAN+rVV10", "program": "dft", "known_error": "In our tests on 74 crystals, 83 quadrupole couplings of various elements lay typically 10% from the measured ones, and within 25% four times in five, though small ones can be far off."}, "notes": ["The gradients are for atoms at rest. Vzz is the tensor's principal value of largest size. A coupling is the size of eQVzz/h, for the isotope's tabulated quadrupole moment Q (Stone, IAEA, INDC(NDS)-0833, 2021, and for Bi arXiv:2503.19488). A site's number counts its element's sites in the structure's order. The gradients are calculated with harder PAW data than usual, which can change the gradients at elements other than Bi by about a tenth.", "Spin–orbit coupling is left out, which can move the gradients at and beside Bi. In our tests it moved some heavy elements' by next to nothing, and Bi's in Bi₂Se₃ by over half."], "caution": "Some of these results are doubtful; see the notes after them.", "values": {"sites": {"Ca": {"Vzz_1e21_V_per_m2": -0.1, "asymmetry": 0.7, "isotope": "43Ca", "quadrupole_coupling_size_MHz": 0.1, "highest_NQR_line_MHz": 0.02}, "Sc1": {"Vzz_1e21_V_per_m2": -1.58, "asymmetry": 0.13, "isotope": "45Sc", "quadrupole_coupling_size_MHz": 8.4, "highest_NQR_line_MHz": 1.8}, "Sc2": {"Vzz_1e21_V_per_m2": 0.08, "asymmetry": 0.14, "isotope": "45Sc", "quadrupole_coupling_size_MHz": 0.428, "highest_NQR_line_MHz": 0.091}, "Sc3": {"Vzz_1e21_V_per_m2": 0.84, "asymmetry": 0.09, "isotope": "45Sc", "quadrupole_coupling_size_MHz": 4.47, "highest_NQR_line_MHz": 0.958}, "Bi1": {"Vzz_1e21_V_per_m2": -8.36, "asymmetry": 0.05, "Vzz_axis": "along its bonds to Ca and Sc", "isotope": "209Bi", "quadrupole_coupling_size_MHz": 85.3, "highest_NQR_line_MHz": 14.2}, "Bi2": {"Vzz_1e21_V_per_m2": -7.27, "asymmetry": 0.2, "Vzz_axis": "along its bonds to Ca and Sc", "isotope": "209Bi", "quadrupole_coupling_size_MHz": 74.2, "highest_NQR_line_MHz": 12.3}}}, "structure": {"cell": {"a": 7.416, "b": 12.837, "c": 7.414, "beta": 109.47}, "sites": [["Ca", "2a", 0, 0, 0], ["Sc", "2d", 0, 0.5, 0.5], ["Sc", "4g", 0, 0.3315, 0], ["Sc", "4h", 0, 0.1614, 0.5], ["Bi", "4i", 0.261, 0, 0.7468], ["Bi", "8j", 0.241, 0.3275, 0.7422]], "relaxed_in": "r²SCAN+rVV10", "starting_structure": "a calculated one from the Alexandria database"}, "ground_state": {"method": "r²SCAN+rVV10", "program": "dft", "energy_above_hull_meV_per_atom": 20, "magnetic_order": "none"}, "notes_on_the_results": {"notes": ["At Bi2, a coarser mesh of k-points changes the gradient by 5%.", "By Löwdin's projections, Bi1's p orbital along the axis of Vzz holds 1.36 electrons, and the two across it 1.34 each on average; Bi2's p orbital along the axis of Vzz holds 1.36 electrons, and the two across it 1.34 each on average. These counts move charge from anions to cations, so they compare only between sites with like neighbours, and to about 0.03 electron. In our tests an imbalance of under 0.2 electron followed the gradient poorly.", "At Ca, Sc1, Sc2 and Sc3, a coarser mesh of k-points may change the gradient by up to a quarter, or by 0.04 × 10²¹ V/m² where it is small."]}, "run_times": {"this_property": ["r²SCAN+rVV10 single point with electric field gradients, 2 runs (12 atoms, 800 eV cutoff): 37 s (256 k-points) and 79 s (576 k-points) on 16 vCPUs (AMD EPYC).", "r²SCAN+rVV10 single point (12 atoms, 256 k-points): 23 s on 16 vCPUs (AMD EPYC).", "Together these used 37 vCPU-minutes."]}}